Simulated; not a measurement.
{"formula": "Sr2YNi9", "space_group": "R-3m", "property": "electric field gradients and quadrupole couplings", "method": {"name": "r²SCAN", "program": "our DFT code", "known_error": "In our tests on 74 crystals, none a known magnet or with a U, 83 quadrupole couplings lay typically 10% from the measured ones, but small ones can be far off, and in four salts with nearly degenerate d orbitals Fe's Mössbauer splittings were mostly 1.6 to 3 times too large."}, "notes": ["The gradients are for atoms at rest. Vzz is the tensor's principal value of largest size. A coupling is the size of eQVzz/h, for the isotope's tabulated quadrupole moment Q (Stone, IAEA, INDC(NDS)-0833, 2021). A site's number counts its element's sites in the structure's order.", "The gradients are those of the magnetic state, whose order, uneven filling of the orbitals or slight distortion can give a site a gradient or an asymmetry that the structure's symmetry forbids. Where it makes a site's atoms differ, the largest is given. An NQR line leaves out the hyperfine field of that order, which would split it.", "The remaining notes are on the crystal's structure and ground state.", "r²SCAN can give a metal moments that are too large, or that the real one lacks, and can choose the wrong order."], "caution": "Some of these results are doubtful; see the notes after them.", "structure": {"cell": {"a": 4.985, "c": 24.922}, "sites": [["Sr", "6c", 0, 0, 0.1403], ["Y", "3a", 0, 0, 0], ["Ni", "3b", 0, 0, 0.5], ["Ni", "6c", 0, 0, 0.3322], ["Ni", "18h", 0.1648, 0.8352, 0.4102]], "relaxed_in": "r²SCAN", "starting_structure": "a calculated one from the Alexandria database"}, "values": {"sites": {"Sr": {"Vzz_1e21_V_per_m2": -2.58, "asymmetry": 0.0, "isotope": "87Sr", "quadrupole_coupling_size_MHz": 19.1, "highest_NQR_line_MHz": 3.18}, "Y": {"Vzz_1e21_V_per_m2": 8.43, "asymmetry": 0.0}, "Ni1": {"Vzz_1e21_V_per_m2": -3.62, "asymmetry": 0.0, "Vzz_axis": "along c", "isotope": "61Ni", "quadrupole_coupling_size_MHz": 14.2, "highest_NQR_line_MHz": 7.1}, "Ni2": {"Vzz_1e21_V_per_m2": 1.11, "asymmetry": 0.0, "Vzz_axis": "along c", "isotope": "61Ni", "quadrupole_coupling_size_MHz": 4.37, "highest_NQR_line_MHz": 2.18}, "Ni3": {"Vzz_1e21_V_per_m2": -1.59, "asymmetry": 0.67, "Vzz_axis": "at 44° to its shortest bond (to Ni)", "isotope": "61Ni", "quadrupole_coupling_size_MHz": 6.24, "highest_NQR_line_MHz": 3.35}}}, "ground_state": {"method": "r²SCAN", "program": "our DFT code", "energy_above_hull_meV_per_atom": 84, "magnetic_order": "ferromagnetic", "kind_of_order_is_decided_in_this_method": false}, "notes_on_the_results": {"notes": ["By Löwdin's projections, Ni1's d orbitals hold 8.94 electrons, and dxy + dx²−y² − (dxz + dyz)/2 − dz² is +0.17, with z along the axis of Vzz; Ni2's d orbitals hold 8.86 electrons, and dxy + dx²−y² − (dxz + dyz)/2 − dz² is +0.20, with z along the axis of Vzz; Ni3's d orbitals hold 8.86 electrons, and dxy + dx²−y² − (dxz + dyz)/2 − dz² is +0.14, with z along the axis of Vzz. These counts move charge from anions to cations, so they compare only between sites with like neighbours, and to about 0.03 electron. A positive imbalance makes Vzz more positive, but uneven p orbitals, which aren't counted, often outweigh it.", "The gradient at Ni1, Ni2 and Ni3 is less sure than the known error says. In our repeats of gradients over 0.3 × 10²¹ V/m² that passed our other checks, our DFT code's and VASP's sizes differed by over a quarter at 17 of 48 sites of Ni and 12 of 44 of Ir, against 4% of all others.", "At Sr and Y, a coarser mesh of k-points may change the gradient by up to a quarter, or by 0.04 × 10²¹ V/m² where it is small.", "The remaining notes are on the crystal's structure and ground state.", "The magnetic order is undecided, since the lowest states are too close to rank with confidence."]}, "run_times": {"this_property": ["Our DFT code, r²SCAN single point with electric field gradients, 2 runs (12 atoms, spin-polarised): 18 s (500 k-points) and 28 s (1,323 k-points) on 16 vCPUs (AMD EPYC).", "Our DFT code, r²SCAN single point (12 atoms, 512 k-points, spin-polarised): 27 s on 16 vCPUs (AMD EPYC).", "Together these used 19 vCPU-minutes."]}}